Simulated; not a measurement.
{"material": "Nb₃Ga on AlSb(110)", "family": "metallic compounds on III–V and II–VI semiconductors", "design": {"semiconductor": "AlSb", "face": "(110)", "contact": "Nb3Ga"}, "name": "Nb₃Ga on AlSb(110)", "semiconductor": "AlSb", "semiconductor_face": "(110)", "contact": "Nb3Ga", "contact_structure": "relaxed from COD 1522559", "contact_space_group": "Pm-3n", "spin": "none, so any magnetic order is left out", "terminating_element": null, "segregated_element": null, "method": "Periodic cells of alternating semiconductor and contact, each with two interfaces and its own orientation of the contact, which takes the strain. The learned potential PET-MAD chose each cell's endings and arrangement. Our DFT code then relaxed all but the semiconductor's middle in r²SCAN (PAW, 480 eV). A barrier joins r²SCAN's Fermi level to the bulk's HSE06 band edges through the electrostatic potential in that middle, with spin–orbit coupling in the valence edge. It and the interface energy are means of the cell's two interfaces. The interface energy is against the bulk semiconductor and the strained contact, whose strain energy is the learned potential's, at the chemical potentials given, which are in the middle of any range that is left free, and against the pure element for any added atoms. That with no reservoir has each cell at the potentials that favour it least, of those that the two crystals allow. A relaxation has settled once its forces are under 0.12 eV/Å and the next step promises under 0.03 eV, or once they are under 0.35 eV/Å and two steps have gained under 0.03 eV.", "check_against_measurements": {"summary": "This method failed its comparison with measurements on such contacts. Against 47 published barriers of cleanly laid contacts on III–V crystals, nearly all pure metals and two on an antimony-covered face, it was 0.30 eV off (root mean square), and 0.19 eV too low on average. The difference between two contacts on one crystal was 0.22 eV off, which is worse than the 0.17 eV of predicting none, though the difference between two semiconductors under one metal did beat that. These compounds, the ordered alloys and interface energies are unchecked. So these values are this method's, and aren't known to be a real contact's.", "properties": {}}, "notes": ["every interface is clean and at 0 K; the search lets the outer 3 to 4 Å of each crystal mix, which for a reactive metal can take up most or all of the contact, as that may be only 11 Å thick", "the search is short and can miss the lowest arrangement, and the barriers have no image lowering or band bending", "the k-mesh is shifted to leave out the zone's centre, so states at a band's very edge aren't sampled; a negative barrier means that the Fermi level lies in the band, and its size is rough", "VASP supplied the band edges' small steps from the k-mesh to the true extrema, and the spin–orbit shift"], "electron_barrier_eV": 0.75, "hole_barrier_eV": 0.82, "hse06_band_gap_eV": 1.57, "interface_energy_J_per_m2": 0.77, "interface_energy_with_no_reservoir_J_per_m2": 1.0, "values_are": "means over the cells", "cells_without_a_result": 0, "barrier_standard_error_eV": 0.1, "barrier_standard_error_is": "from the 0.14 eV by which such a contact's cells usually scatter", "chemical_potentials_against_the_elements_eV": {"Al": -0.27, "Sb": -0.27, "Nb": -0.16, "Ga": -0.47}, "cells": [{"contact_face": "(110)", "contact_strains_percent": [3.7, 3.7], "area_angstrom2": 81.0, "formula": "Al38Ga19Nb48Sb36", "electron_barrier_eV": 0.78, "hole_barrier_eV": 0.79, "interface_energy_J_per_m2": 0.78, "rough_electron_barriers_at_the_semiconductors_upper_and_lower_faces_from_the_field_in_its_middle_eV": [0.69, 0.88], "k_mesh": [4, 4, 1], "largest_force_eV_per_angstrom": 0.072, "relaxation_settled": true, "thickest_mixed_layer_angstrom": 0.0, "contact_atoms": 67, "contact_atoms_over_3.6_angstrom_from_the_semiconductors": 43, "structure_from_the_learned_potential": {"lattice_angstrom": [[4.37, 6.18, 0.0], [-8.74, 6.18, 0.0], [0.233, -2.503, 40.685]], "species": ["Nb", "Nb", "Nb", "Nb", "Nb", "Nb", "Nb", "Nb", "Nb", "Nb", "Nb", "Nb", "Ga", "Ga", "Ga", "Sb", "Al", "Al", "Al", "Sb", "Al", "Sb", "Al", "Sb", "Al", "Sb", "Al", "Sb", "Sb", "Sb", "Al", "Al", "Sb", "Al", "Al", "Al", "Al", "Sb", "Sb", "Sb", "Al", "Al", "Al", "Sb", "Sb", "Sb", "Al", "Al", "Al", "Sb", "Sb", "Sb", "Al", "Al", "Al", "Sb", "Sb", "Sb", "Al", "Al", "Al", "Sb", "Sb", "Sb", "Al", "Al", "Al", "Sb", "Sb", "Sb", "Al", "Sb", "Sb", "Al", "Al", "Sb", "Al", "Al", "Sb", "Sb", "Al", "Sb", "Sb", "Al", "Al", "Sb", "Sb", "Al", "Al", "Ga", "Ga", "Ga", "Ga", "Nb", "Nb", "Nb", "Nb", "Nb", "Nb", "Nb", "Nb", "Nb", "Nb", "Nb", "Nb", "Ga", "Ga", "Ga", "Ga", "Nb", "Nb", "Nb", "Nb", "Nb", "Nb", "Nb", "Nb", "Nb", "Nb", "Nb", "Nb", "Ga", "Ga", "Ga", "Ga", "Nb", "Nb", "Nb", "Nb", "Nb", "Nb", "Nb", "Nb", "Nb", "Nb", "Nb", "Nb", "Ga", "Ga", "Ga", "Ga"], "cartesian_positions_angstrom": [[2.895, 5.702, -15.913], [-7.032, 5.592, -15.878], [-2.638, 2.512, -15.867], [-1.504, 8.798, -15.766], [-6.431, 8.669, -14.93], [-4.233, 7.193, -14.839], [0.116, 4.072, -14.832], [-2.062, 5.709, -14.724], [-4.772, 4.165, -14.058], [0.66, 7.195, -14.017], [-0.442, 1.102, -14.017], [-3.763, 10.224, -13.956], [2.344, 4.906, -13.471], [-2.157, 3.347, -13.344], [-6.52, 6.246, -13.341], [-1.825, 8.137, -12.817], [0.921, 2.741, -12.404], [-0.356, 5.318, -12.369], [-3.679, 5.897, -12.292], [-5.073, 8.427, -12.199], [-4.305, 12.041, -11.815], [2.097, 7.391, -11.612], [-2.136, 9.207, -10.054], [-4.335, 4.664, -9.962], [2.162, 3.125, -9.907], [-0.07, 4.632, -9.792], [-2.215, 3.078, -9.672], [-4.31, 10.757, -9.57], [-2.184, 7.75, -7.749], [-6.527, 7.746, -7.708], [-4.362, 6.168, -7.691], [-0.042, 6.203, -7.608], [2.167, 7.675, -7.564], [0.037, 0.066, -7.533], [-2.185, 9.27, -5.463], [-6.555, 9.27, -5.463], [-2.185, 3.09, -5.463], [-4.37, 4.635, -5.463], [-4.37, 10.816, -5.463], [0.0, 4.635, -5.463], [-4.37, 6.18, -3.278], [-4.37, 12.361, -3.278], [0.0, 6.18, -3.278], [-2.185, 7.725, -3.278], [-6.555, 7.725, -3.278], [2.185, 7.725, -3.278], [-2.185, 9.27, -1.092], [-6.555, 9.27, -1.092], [-2.185, 3.09, -1.092], [-4.37, 4.635, -1.092], [-4.37, 10.816, -1.092], [0.0, 4.635, -1.092], [-4.37, 6.18, 1.092], [-8.74, 6.18, 1.092], [0.0, 6.18, 1.092], [-2.185, 7.725, 1.092], [-6.555, 7.725, 1.092], [2.185, 7.725, 1.092], [-2.185, 9.27, 3.278], [-6.555, 9.27, 3.278], [-2.185, 3.09, 3.278], [-4.37, 4.635, 3.278], [-4.37, 10.816, 3.278], [0.0, 4.635, 3.278], [-4.37, 6.18, 5.463], [-8.74, 6.18, 5.463], [0.0, 6.18, 5.463], [-2.185, 7.725, 5.463], [-6.555, 7.725, 5.463], [2.185, 7.725, 5.463], [-2.131, 3.149, 7.571], [-4.411, 10.7, 7.595], [-4.376, 4.584, 7.588], [2.088, 3.07, 7.644], [-2.192, 9.233, 7.684], [0.003, 4.732, 7.75], [-4.344, 6.221, 9.649], [-4.348, 12.234, 9.722], [-2.053, 1.594, 9.714], [-6.571, 7.698, 9.818], [0.095, 6.314, 9.971], [-2.192, 7.8, 10.017], [-4.128, 4.762, 11.854], [-1.881, 3.042, 11.946], [0.537, 1.582, 11.969], [-4.518, 10.789, 12.207], [0.999, 4.996, 12.255], [-3.314, 8.124, 12.577], [-0.431, 7.514, 12.602], [-6.202, 8.359, 13.618], [-1.841, 10.248, 13.617], [-1.861, 5.408, 13.622], [2.55, 7.161, 13.634], [-0.117, 3.191, 14.052], [-3.545, 3.109, 14.177], [-4.508, 6.305, 14.228], [-7.899, 6.231, 14.268], [2.577, 4.709, 14.961], [-1.84, 7.807, 15.016], [0.384, 6.242, 15.096], [-4.048, 9.336, 15.137], [-2.432, 4.635, 16.08], [-5.613, 4.77, 16.101], [-1.246, 1.664, 16.096], [-6.788, 7.723, 16.154], [-3.979, 7.022, 16.9], [0.365, 3.938, 16.824], [0.34, 8.532, 16.869], [-4.053, 11.636, 16.892], [-2.416, 9.304, 17.71], [1.96, 6.192, 17.712], [-1.257, 6.271, 17.719], [-5.616, 9.377, 17.714], [-4.016, 4.684, 18.69], [0.34, 1.608, 18.682], [-1.84, 3.145, 18.683], [-6.204, 6.235, 18.694], [-3.458, 7.796, 19.607], [0.902, 4.721, 19.595], [-0.212, 7.762, 19.605], [-4.575, 10.865, 19.603], [-1.832, 10.093, 20.445], [2.53, 7.015, 20.449], [-1.83, 5.46, 20.455], [-6.202, 8.561, 20.45], [-4.565, 6.226, 21.303], [-0.21, 3.136, 21.307], [-3.46, 3.166, 21.306], [-7.837, 6.258, 21.31], [-1.843, 7.766, 22.222], [2.535, 4.708, 22.213], [0.341, 6.234, 22.225], [-4.012, 9.33, 22.219], [-5.628, 4.736, 23.169], [-1.266, 1.647, 23.18], [-2.378, 4.684, 23.214], [-6.795, 7.743, 23.184], [-4.022, 6.995, 24.037], [0.327, 3.886, 24.034], [0.374, 8.596, 24.004], [-4.002, 11.653, 23.997]]}, "structure_relaxed_in_r2scan": {"lattice_angstrom": [[4.37, 6.18, 0.0], [-8.74, 6.18, 0.0], [0.218, -2.484, 40.605]], "species": ["Nb", "Nb", "Nb", "Nb", "Nb", "Nb", "Nb", "Nb", "Nb", "Nb", "Nb", "Nb", "Ga", "Ga", "Ga", "Sb", "Al", "Al", "Al", "Sb", "Al", "Sb", "Al", "Sb", "Al", "Sb", "Al", "Sb", "Sb", "Sb", "Al", "Al", "Sb", "Al", "Al", "Al", "Al", "Sb", "Sb", "Sb", "Al", "Al", "Al", "Sb", "Sb", "Sb", "Al", "Al", "Al", "Sb", "Sb", "Sb", "Al", "Al", "Al", "Sb", "Sb", "Sb", "Al", "Al", "Al", "Sb", "Sb", "Sb", "Al", "Al", "Al", "Sb", "Sb", "Sb", "Al", "Sb", "Sb", "Al", "Al", "Sb", "Al", "Al", "Sb", "Sb", "Al", "Sb", "Sb", "Al", "Al", "Sb", "Sb", "Al", "Al", "Ga", "Ga", "Ga", "Ga", "Nb", "Nb", "Nb", "Nb", "Nb", "Nb", "Nb", "Nb", "Nb", "Nb", "Nb", "Nb", "Ga", "Ga", "Ga", "Ga", "Nb", "Nb", "Nb", "Nb", "Nb", "Nb", "Nb", "Nb", "Nb", "Nb", "Nb", "Nb", "Ga", "Ga", "Ga", "Ga", "Nb", "Nb", "Nb", "Nb", "Nb", "Nb", "Nb", "Nb", "Nb", "Nb", "Nb", "Nb", "Ga", "Ga", "Ga", "Ga"], "cartesian_positions_angstrom": [[2.889, 5.73, -15.915], [-7.026, 5.585, -15.884], [-2.637, 2.513, -15.85], [-1.464, 8.794, -15.787], [-6.403, 8.657, -14.972], [-4.176, 7.191, -14.846], [0.13, 4.043, -14.817], [-2.024, 5.699, -14.646], [-4.761, 4.182, -14.092], [0.663, 7.174, -14.038], [-0.425, 1.046, -14.004], [-3.707, 10.248, -13.987], [2.383, 4.852, -13.5], [-2.148, 3.306, -13.34], [-6.491, 6.28, -13.39], [-1.813, 8.175, -12.844], [0.961, 2.661, -12.421], [-0.349, 5.285, -12.352], [-3.683, 5.887, -12.293], [-5.016, 8.472, -12.245], [-4.246, 12.115, -11.755], [2.072, 7.34, -11.591], [-2.148, 9.163, -10.084], [-4.36, 4.661, -9.967], [2.078, 3.11, -9.933], [-0.103, 4.666, -9.752], [-2.229, 3.08, -9.702], [-4.336, 10.704, -9.581], [-2.203, 7.763, -7.726], [-6.543, 7.754, -7.7], [-4.376, 6.166, -7.701], [-0.056, 6.229, -7.593], [2.168, 7.69, -7.573], [0.032, 0.048, -7.562], [-2.185, 9.27, -5.463], [-6.555, 9.27, -5.463], [-2.185, 3.09, -5.463], [-4.37, 4.635, -5.463], [-4.37, 10.816, -5.463], [0.0, 4.635, -5.463], [-4.37, 6.18, -3.278], [-4.37, 12.361, -3.278], [0.0, 6.18, -3.278], [-2.185, 7.725, -3.278], [-6.555, 7.725, -3.278], [2.185, 7.725, -3.278], [-2.185, 9.27, -1.092], [-6.555, 9.27, -1.092], [-2.185, 3.09, -1.092], [-4.37, 4.635, -1.092], [-4.37, 10.816, -1.092], [0.0, 4.635, -1.092], [-4.37, 6.18, 1.092], [-8.74, 6.18, 1.092], [0.0, 6.18, 1.092], [-2.185, 7.725, 1.092], [-6.555, 7.725, 1.092], [2.185, 7.725, 1.092], [-2.185, 9.27, 3.278], [-6.555, 9.27, 3.278], [-2.185, 3.09, 3.278], [-4.37, 4.635, 3.278], [-4.37, 10.816, 3.278], [0.0, 4.635, 3.278], [-4.37, 6.18, 5.463], [-8.74, 6.18, 5.463], [0.0, 6.18, 5.463], [-2.185, 7.725, 5.463], [-6.555, 7.725, 5.463], [2.185, 7.725, 5.463], [-2.145, 3.151, 7.584], [-4.447, 10.706, 7.582], [-4.4, 4.581, 7.581], [2.051, 3.076, 7.65], [-2.231, 9.246, 7.681], [-0.024, 4.759, 7.768], [-4.395, 6.209, 9.653], [-4.405, 12.214, 9.738], [-2.093, 1.596, 9.726], [-6.637, 7.653, 9.787], [0.02, 6.369, 10.025], [-2.278, 7.795, 9.973], [-4.102, 4.74, 11.84], [-1.825, 3.09, 11.933], [0.62, 1.598, 12.032], [-4.447, 10.809, 12.216], [0.98, 5.022, 12.283], [-3.247, 8.038, 12.626], [-0.389, 7.565, 12.662], [-6.127, 8.395, 13.628], [-1.849, 10.223, 13.584], [-1.833, 5.443, 13.675], [2.548, 7.201, 13.648], [-0.107, 3.227, 14.094], [-3.517, 3.154, 14.203], [-4.526, 6.275, 14.239], [-7.821, 6.234, 14.315], [2.598, 4.7, 15.005], [-1.789, 7.822, 15.056], [0.42, 6.257, 15.126], [-4.027, 9.339, 15.196], [-2.394, 4.614, 16.102], [-5.623, 4.761, 16.064], [-1.174, 1.666, 16.092], [-6.788, 7.754, 16.127], [-3.972, 7.008, 16.898], [0.389, 3.942, 16.858], [0.363, 8.548, 16.887], [-4.029, 11.638, 16.913], [-2.378, 9.331, 17.759], [1.989, 6.202, 17.727], [-1.212, 6.261, 17.76], [-5.61, 9.352, 17.727], [-3.975, 4.672, 18.677], [0.339, 1.631, 18.67], [-1.824, 3.135, 18.686], [-6.18, 6.23, 18.675], [-3.438, 7.776, 19.564], [0.901, 4.749, 19.58], [-0.193, 7.748, 19.58], [-4.539, 10.864, 19.581], [-1.81, 10.1, 20.424], [2.551, 7.005, 20.422], [-1.819, 5.459, 20.434], [-6.184, 8.547, 20.4], [-4.555, 6.248, 21.264], [-0.169, 3.132, 21.286], [-3.441, 3.161, 21.276], [-7.818, 6.265, 21.259], [-1.846, 7.768, 22.177], [2.557, 4.686, 22.132], [0.354, 6.25, 22.183], [-4.01, 9.339, 22.14], [-5.593, 4.71, 23.094], [-1.278, 1.649, 23.093], [-2.365, 4.72, 23.12], [-6.773, 7.756, 23.084], [-4.022, 7.019, 23.953], [0.328, 3.88, 23.961], [0.392, 8.605, 23.938], [-4.012, 11.664, 23.927]]}}, {"contact_face": "(110)", "contact_strains_percent": [-2.2, -2.2], "area_angstrom2": 108.0, "formula": "Al53Ga25Nb54Sb52", "electron_barrier_eV": 0.72, "hole_barrier_eV": 0.85, "interface_energy_J_per_m2": 0.76, "k_mesh": [4, 2, 1], "largest_force_eV_per_angstrom": 0.087, "relaxation_settled": true, "thickest_mixed_layer_angstrom": 0.1, "contact_atoms": 79, "contact_atoms_over_3.6_angstrom_from_the_semiconductors": 42, "structure_from_the_learned_potential": {"lattice_angstrom": [[8.74, 0.0, 0.0], [0.0, 12.361, 0.0], [-2.912, 4.126, 40.206]], "species": ["Nb", "Nb", "Nb", "Nb", "Nb", "Nb", "Nb", "Nb", "Nb", "Nb", "Nb", "Nb", "Nb", "Nb", "Nb", "Nb", "Nb", "Nb", "Ga", "Ga", "Ga", "Ga", "Ga", "Ga", "Al", "Al", "Ga", "Sb", "Sb", "Al", "Al", "Sb", "Sb", "Sb", "Al", "Sb", "Al", "Sb", "Al", "Sb", "Al", "Sb", "Al", "Al", "Sb", "Al", "Sb", "Sb", "Al", "Al", "Sb", "Sb", "Al", "Sb", "Sb", "Al", "Al", "Al", "Al", "Al", "Al", "Sb", "Sb", "Sb", "Sb", "Al", "Al", "Al", "Al", "Sb", "Sb", "Sb", "Sb", "Al", "Al", "Al", "Al", "Sb", "Sb", "Sb", "Sb", "Al", "Al", "Al", "Al", "Sb", "Sb", "Sb", "Sb", "Al", "Al", "Al", "Al", "Sb", "Sb", "Sb", "Sb", "Al", "Al", "Al", "Al", "Sb", "Sb", "Sb", "Sb", "Al", "Sb", "Al", "Sb", "Sb", "Al", "Al", "Sb", "Al", "Sb", "Al", "Sb", "Al", "Sb", "Sb", "Al", "Sb", "Sb", "Al", "Al", "Sb", "Sb", "Al", "Al", "Al", "Ga", "Ga", "Ga", "Ga", "Ga", "Ga", "Nb", "Nb", "Nb", "Nb", "Nb", "Nb", "Nb", "Nb", "Nb", "Nb", "Nb", "Nb", "Nb", "Nb", "Nb", "Nb", "Nb", "Nb", "Ga", "Ga", "Ga", "Ga", "Ga", "Ga", "Nb", "Nb", "Nb", "Nb", "Nb", "Nb", "Nb", "Nb", "Nb", "Nb", "Nb", "Nb", "Nb", "Nb", "Nb", "Nb", "Nb", "Nb", "Ga", "Ga", "Ga", "Ga", "Ga", "Ga"], "cartesian_positions_angstrom": [[3.054, 11.558, -18.419], [3.025, 2.301, -18.418], [5.911, 7.425, -18.402], [5.899, 10.495, -18.398], [0.044, 6.348, -18.391], [0.154, 3.369, -18.38], [5.967, 2.815, -17.567], [2.97, 6.911, -17.54], [4.456, 4.851, -17.482], [0.119, 11.039, -17.462], [7.384, 0.731, -17.448], [1.573, 8.99, -17.394], [1.538, 1.244, -16.625], [7.412, 8.454, -16.592], [4.588, 0.284, -16.567], [4.376, 9.452, -16.47], [1.752, 4.407, -16.469], [7.21, 5.297, -16.369], [8.2, 2.796, -15.842], [6.644, 11.033, -15.828], [0.714, 6.816, -15.823], [2.353, 11.19, -15.821], [5.17, 7.002, -15.784], [3.739, 2.667, -15.758], [2.78, 8.07, -14.823], [6.077, 1.695, -14.808], [0.032, 0.114, -14.723], [0.253, 9.546, -14.564], [5.058, 4.653, -14.42], [1.616, 2.53, -14.204], [6.13, 8.882, -14.191], [4.48, 11.134, -14.044], [0.106, 4.817, -14.019], [2.359, 7.655, -12.147], [8.669, 0.069, -12.141], [6.506, 1.643, -12.103], [4.436, 5.996, -12.031], [6.514, 7.668, -11.882], [0.077, 6.307, -11.833], [2.129, 1.57, -11.818], [4.357, 0.125, -11.746], [8.741, 10.779, -9.99], [2.211, 9.26, -9.934], [6.551, 3.121, -9.847], [4.363, 4.6, -9.782], [6.555, 9.278, -9.769], [8.73, 4.664, -9.759], [4.372, 10.792, -9.736], [2.156, 3.133, -9.698], [0.005, 12.292, -7.712], [2.177, 7.755, -7.702], [6.591, 1.532, -7.69], [4.357, 6.206, -7.63], [6.555, 7.724, -7.621], [2.167, 1.509, -7.61], [8.741, 6.211, -7.596], [4.38, 0.029, -7.597], [2.185, 3.09, -5.463], [2.185, 9.27, -5.463], [6.555, 3.09, -5.463], [6.555, 9.27, -5.463], [0.0, 10.816, -5.463], [0.0, 4.635, -5.463], [4.37, 10.816, -5.463], [4.37, 4.635, -5.463], [4.37, 6.18, -3.278], [4.37, 0.0, -3.278], [0.0, 6.18, -3.278], [0.0, 0.0, -3.278], [2.185, 1.545, -3.278], [2.185, 7.725, -3.278], [6.555, 1.545, -3.278], [6.555, 7.725, -3.278], [6.555, 9.27, -1.092], [6.555, 3.09, -1.092], [2.185, 9.27, -1.092], [2.185, 3.09, -1.092], [4.37, 4.635, -1.092], [4.37, 10.816, -1.092], [0.0, 4.635, -1.092], [0.0, 10.816, -1.092], [0.0, 0.0, 1.092], [0.0, 6.18, 1.092], [4.37, 0.0, 1.092], [4.37, 6.18, 1.092], [6.555, 7.725, 1.092], [6.555, 1.545, 1.092], [2.185, 7.725, 1.092], [2.185, 1.545, 1.092], [2.185, 3.09, 3.278], [2.185, 9.27, 3.278], [6.555, 3.09, 3.278], [6.555, 9.27, 3.278], [0.0, 10.816, 3.278], [0.0, 4.635, 3.278], [4.37, 10.816, 3.278], [4.37, 4.635, 3.278], [4.37, 6.18, 5.463], [4.37, 0.0, 5.463], [0.0, 6.18, 5.463], [0.0, 0.0, 5.463], [2.185, 1.545, 5.463], [2.185, 7.725, 5.463], [6.555, 1.545, 5.463], [6.555, 7.725, 5.463], [6.523, 9.328, 7.557], [8.73, 4.577, 7.581], [2.202, 3.111, 7.593], [4.342, 10.827, 7.619], [8.731, 10.786, 7.631], [2.162, 9.278, 7.656], [6.551, 3.056, 7.703], [4.373, 4.632, 7.755], [8.713, 6.3, 9.56], [6.486, 7.732, 9.642], [4.436, 0.125, 9.678], [2.146, 1.5, 9.708], [0.063, 12.2, 9.868], [2.132, 7.794, 9.904], [6.712, 1.484, 9.955], [4.293, 6.203, 9.978], [0.106, 4.968, 11.87], [4.504, 10.986, 11.861], [1.752, 2.714, 12.016], [5.986, 8.65, 12.04], [0.703, 10.843, 12.244], [4.621, 3.424, 12.389], [1.714, 7.838, 12.626], [4.35, 6.318, 12.63], [7.137, 1.899, 12.646], [8.116, 8.862, 13.584], [0.792, 0.831, 13.611], [6.71, 5.032, 13.645], [3.827, 8.961, 13.662], [5.084, 0.636, 13.659], [2.268, 4.864, 13.669], [2.839, 11.481, 14.199], [-0.007, 3.286, 14.294], [6.115, 10.585, 14.308], [0.205, 6.47, 14.405], [3.045, 2.284, 14.41], [5.93, 7.439, 14.484], [5.942, 2.811, 15.217], [4.49, 4.864, 15.304], [3.013, 6.92, 15.297], [0.08, 11.046, 15.305], [7.338, 0.74, 15.38], [1.588, 9.001, 15.387], [4.516, 9.558, 16.201], [4.414, 0.175, 16.222], [1.54, 1.254, 16.225], [1.53, 4.316, 16.236], [7.401, 8.495, 16.256], [7.421, 5.378, 16.256], [6.651, 11.06, 17.181], [0.852, 6.914, 17.177], [3.748, 2.795, 17.145], [2.275, 11.05, 17.158], [5.194, 6.928, 17.18], [8.1, 2.8, 17.156], [0.096, 0.237, 18.105], [3.026, 8.489, 18.054], [5.924, 4.34, 18.074], [0.095, 9.497, 18.078], [3.025, 5.373, 18.068], [5.914, 1.261, 18.088], [5.924, 8.993, 19.035], [0.099, 4.85, 19.011], [3.012, 0.744, 19.019], [7.383, 6.922, 19.026], [1.557, 2.796, 19.023], [4.462, 11.044, 19.016], [7.37, 11.561, 19.969], [1.556, 7.432, 19.953], [4.479, 3.312, 19.962], [1.562, 10.539, 19.947], [4.48, 6.422, 19.96], [7.381, 2.275, 19.974], [3.736, 8.983, 20.865], [6.65, 4.866, 20.865], [0.819, 0.744, 20.887], [8.116, 8.993, 20.861], [2.312, 4.857, 20.858], [5.204, 0.738, 20.891]]}, "structure_relaxed_in_r2scan": {"lattice_angstrom": [[8.74, 0.0, 0.0], [0.0, 12.361, 0.0], [-2.912, 4.123, 40.246]], "species": ["Nb", "Nb", "Nb", "Nb", "Nb", "Nb", "Nb", "Nb", "Nb", "Nb", "Nb", "Nb", "Nb", "Nb", "Nb", "Nb", "Nb", "Nb", "Ga", "Ga", "Ga", "Ga", "Ga", "Ga", "Al", "Al", "Ga", "Sb", "Sb", "Al", "Al", "Sb", "Sb", "Sb", "Al", "Sb", "Al", "Sb", "Al", "Sb", "Al", "Sb", "Al", "Al", "Sb", "Al", "Sb", "Sb", "Al", "Al", "Sb", "Sb", "Al", "Sb", "Sb", "Al", "Al", "Al", "Al", "Al", "Al", "Sb", "Sb", "Sb", "Sb", "Al", "Al", "Al", "Al", "Sb", "Sb", "Sb", "Sb", "Al", "Al", "Al", "Al", "Sb", "Sb", "Sb", "Sb", "Al", "Al", "Al", "Al", "Sb", "Sb", "Sb", "Sb", "Al", "Al", "Al", "Al", "Sb", "Sb", "Sb", "Sb", "Al", "Al", "Al", "Al", "Sb", "Sb", "Sb", "Sb", "Al", "Sb", "Al", "Sb", "Sb", "Al", "Al", "Sb", "Al", "Sb", "Al", "Sb", "Al", "Sb", "Sb", "Al", "Sb", "Sb", "Al", "Al", "Sb", "Sb", "Al", "Al", "Al", "Ga", "Ga", "Ga", "Ga", "Ga", "Ga", "Nb", "Nb", "Nb", "Nb", "Nb", "Nb", "Nb", "Nb", "Nb", "Nb", "Nb", "Nb", "Nb", "Nb", "Nb", "Nb", "Nb", "Nb", "Ga", "Ga", "Ga", "Ga", "Ga", "Ga", "Nb", "Nb", "Nb", "Nb", "Nb", "Nb", "Nb", "Nb", "Nb", "Nb", "Nb", "Nb", "Nb", "Nb", "Nb", "Nb", "Nb", "Nb", "Ga", "Ga", "Ga", "Ga", "Ga", "Ga"], "cartesian_positions_angstrom": [[3.057, 11.577, -18.389], [3.006, 2.285, -18.469], [5.935, 7.44, -18.413], [5.904, 10.472, -18.352], [0.03, 6.351, -18.385], [0.167, 3.367, -18.396], [5.962, 2.81, -17.615], [2.948, 6.886, -17.572], [4.465, 4.828, -17.567], [0.124, 11.047, -17.508], [7.371, 0.728, -17.497], [1.579, 8.978, -17.396], [1.557, 1.26, -16.629], [7.379, 8.424, -16.605], [4.577, 0.26, -16.534], [4.409, 9.465, -16.411], [1.742, 4.398, -16.426], [7.204, 5.282, -16.377], [8.188, 2.771, -15.892], [6.701, 11.066, -15.822], [0.693, 6.809, -15.837], [2.318, 11.196, -15.806], [5.176, 6.986, -15.835], [3.735, 2.652, -15.83], [2.808, 8.023, -14.831], [6.027, 1.785, -14.787], [0.074, 0.116, -14.762], [0.237, 9.545, -14.612], [4.974, 4.652, -14.44], [1.633, 2.504, -14.204], [6.136, 8.847, -14.187], [4.517, 11.105, -14.011], [0.092, 4.73, -13.995], [2.369, 7.682, -12.136], [8.651, 0.084, -12.21], [6.492, 1.649, -12.07], [4.412, 5.984, -12.047], [6.515, 7.633, -11.886], [0.098, 6.306, -11.878], [2.131, 1.55, -11.811], [4.364, 0.124, -11.739], [8.729, 10.804, -10.018], [2.202, 9.274, -9.935], [6.551, 3.131, -9.841], [4.358, 4.608, -9.775], [6.557, 9.271, -9.793], [8.734, 4.677, -9.774], [4.372, 10.79, -9.731], [2.158, 3.133, -9.713], [0.002, 12.291, -7.726], [2.174, 7.76, -7.693], [6.59, 1.537, -7.676], [4.358, 6.211, -7.64], [6.556, 7.73, -7.622], [2.163, 1.514, -7.608], [8.742, 6.208, -7.608], [4.381, 0.029, -7.607], [2.185, 3.09, -5.463], [2.185, 9.27, -5.463], [6.555, 3.09, -5.463], [6.555, 9.27, -5.463], [0.0, 10.816, -5.463], [0.0, 4.635, -5.463], [4.37, 10.816, -5.463], [4.37, 4.635, -5.463], [4.37, 6.18, -3.278], [4.37, 0.0, -3.278], [0.0, 6.18, -3.278], [0.0, 0.0, -3.278], [2.185, 1.545, -3.278], [2.185, 7.725, -3.278], [6.555, 1.545, -3.278], [6.555, 7.725, -3.278], [6.555, 9.27, -1.092], [6.555, 3.09, -1.092], [2.185, 9.27, -1.092], [2.185, 3.09, -1.092], [4.37, 4.635, -1.092], [4.37, 10.816, -1.092], [0.0, 4.635, -1.092], [0.0, 10.816, -1.092], [0.0, 0.0, 1.092], [0.0, 6.18, 1.092], [4.37, 0.0, 1.092], [4.37, 6.18, 1.092], [6.555, 7.725, 1.092], [6.555, 1.545, 1.092], [2.185, 7.725, 1.092], [2.185, 1.545, 1.092], [2.185, 3.09, 3.278], [2.185, 9.27, 3.278], [6.555, 3.09, 3.278], [6.555, 9.27, 3.278], [0.0, 10.816, 3.278], [0.0, 4.635, 3.278], [4.37, 10.816, 3.278], [4.37, 4.635, 3.278], [4.37, 6.18, 5.463], [4.37, 0.0, 5.463], [0.0, 6.18, 5.463], [0.0, 0.0, 5.463], [2.185, 1.545, 5.463], [2.185, 7.725, 5.463], [6.555, 1.545, 5.463], [6.555, 7.725, 5.463], [6.533, 9.329, 7.57], [8.733, 4.586, 7.572], [2.201, 3.103, 7.615], [4.354, 10.844, 7.624], [8.735, 10.793, 7.617], [2.172, 9.293, 7.657], [6.552, 3.071, 7.708], [4.366, 4.648, 7.758], [8.723, 6.295, 9.568], [6.49, 7.718, 9.638], [4.466, 0.128, 9.716], [2.153, 1.472, 9.717], [0.049, 12.182, 9.881], [2.126, 7.8, 9.88], [6.734, 1.511, 9.949], [4.284, 6.213, 10.0], [0.125, 4.915, 11.842], [4.466, 10.903, 11.822], [1.758, 2.661, 12.028], [6.0, 8.665, 12.032], [0.622, 10.838, 12.272], [4.613, 3.381, 12.448], [1.659, 7.929, 12.599], [4.394, 6.284, 12.627], [7.177, 1.851, 12.654], [8.107, 8.843, 13.642], [0.811, 0.81, 13.673], [6.681, 5.026, 13.625], [3.827, 8.934, 13.699], [5.075, 0.637, 13.666], [2.311, 4.867, 13.678], [2.847, 11.464, 14.204], [0.032, 3.285, 14.254], [6.116, 10.591, 14.24], [0.198, 6.444, 14.359], [3.018, 2.242, 14.439], [5.939, 7.442, 14.459], [5.963, 2.792, 15.256], [4.503, 4.863, 15.328], [2.999, 6.91, 15.318], [0.072, 11.023, 15.395], [7.322, 0.713, 15.422], [1.592, 8.993, 15.4], [4.541, 9.562, 16.209], [4.396, 0.176, 16.211], [1.566, 1.253, 16.249], [1.53, 4.284, 16.206], [7.376, 8.469, 16.283], [7.427, 5.382, 16.212], [6.636, 11.046, 17.219], [0.834, 6.889, 17.171], [3.767, 2.798, 17.17], [2.292, 11.042, 17.184], [5.199, 6.924, 17.191], [8.113, 2.798, 17.171], [0.083, 0.199, 18.13], [3.005, 8.469, 18.066], [5.945, 4.356, 18.093], [0.107, 9.502, 18.089], [3.034, 5.368, 18.084], [5.936, 1.267, 18.107], [5.918, 8.994, 19.06], [0.131, 4.83, 19.033], [3.006, 0.741, 19.041], [7.404, 6.928, 19.016], [1.547, 2.776, 19.039], [4.462, 11.05, 19.026], [7.395, 11.571, 20.033], [1.585, 7.442, 19.942], [4.485, 3.31, 19.962], [1.542, 10.511, 19.976], [4.478, 6.414, 19.951], [7.392, 2.285, 20.006], [3.751, 8.981, 20.874], [6.654, 4.868, 20.873], [0.835, 0.749, 20.933], [8.098, 8.976, 20.871], [2.3, 4.838, 20.879], [5.213, 0.744, 20.904]]}}], "notes_on_the_results": {"notes": ["the search could add or remove atoms at the chemical potentials given, as if from a reservoir, and the interface energy includes what that gained; had the two crystals been their only source, with pure elements left over, the same cells would give 1.00 J/m², or less if those elements reacted in turn"]}, "run_times": ["structure search with the learned potential PET-MAD, 2 runs (141 to 184 atoms): 871 to 1,449 s each on 16 vCPUs (AMD EPYC).", "r²SCAN relaxation in our DFT code, 2 runs (141 to 184 atoms): 157 to 1,200 s each on 16 vCPUs (AMD EPYC, Intel Xeon).", "r²SCAN single point in our DFT code (141 atoms): 468 s on 60 vCPUs (Intel Xeon).", "r²SCAN single point in our DFT code (184 atoms): 205 s on 60 vCPUs (AMD EPYC)."]}